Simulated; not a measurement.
{"formula": "HfZrP2", "space_group": "P6_3mc", "property": "orbital make-up of the electronic states", "method": {"name": "r²SCAN, with Löwdin's projections of the states", "program": "our DFT code", "known_error": "In our tests on 61 crystals, our DFT code and VASP agreed within 0.05 eV on a centre and 1 point on a share nine times in ten, but another choice of orbitals often changes a share by 10 to 60% of itself, and typically moves a centre by 0.1 eV, or by 0.3 for an early metal's d and 0.7 for a metal's p."}, "notes": ["Our DFT code projects the states on free atoms' orbitals, made orthogonal by Löwdin's method, and our own script averages over energy, so counts and shares are approximate.", "A shell's centre is the mean energy of the middle 80% of its filled states, over all its element's atoms, and its marks are the means around their 10% and 90% points. Its count includes its share of the bonds, so a formally empty shell has one too.", "Energies are from the Fermi level, and states are counted down to −17 eV. A shell may have gaps between its marks, so its centre is a mean and needn't be a level. Weight in a distant band can pull a mark far out, and the centre too.", "Densities of states are of both spins, and are converged to about 5%, except beside narrow peaks and in dips. Those at the Fermi level are averaged over about 0.1 eV, so beside a steep edge they take in its tail.", "The rest of the states lies in shells that aren't named, such as most elements' outer s, or in no orbital, as between the atoms. Most metals' empty p shells aren't projected on, so their neighbours' counts and shares take in part of that weight.", "These states are calculated without spin–orbit coupling, which would split Hf 5d."], "structure": {"cell": {"a": 3.688, "c": 12.46}, "sites": [["Hf", "2b", "1/3", "2/3", 0], ["Zr", "2b", "1/3", "2/3", 0.2677], ["P", "2a", 0, 0, 0.386], ["P", "2b", "1/3", "2/3", 0.6314]], "relaxed_in": "r²SCAN", "starting_structure": "a calculated one from the Open Quantum Materials Database"}, "values": {"filled_shells": {"Hf 5d": {"electrons_per_atom": 3.1, "centre_eV": null, "lower_mark_eV": null, "upper_mark_eV": -0.7}, "Zr 4d": {"electrons_per_atom": 3.1, "centre_eV": -3.29, "lower_mark_eV": null, "upper_mark_eV": -0.6}, "P 3p": {"electrons_per_atom": 3.8, "centre_eV": -4.04, "lower_mark_eV": -5.8, "upper_mark_eV": -2.4}}, "states_at_the_fermi_level_per_eV_per_atom": 0.29, "mean_states_per_eV_per_atom_in_ranges_from_the_fermi_level": {"−1.5 to 0 eV": 0.31, "−0.3 to 0 eV": 0.25, "0 to 0.3 eV": 0.29, "0 to 1.5 eV": 0.5}, "shares_at_the_fermi_level_percent": {"Zr 4d": 48, "Hf 5d": 37, "P 3p": 8, "the rest": 6}, "states_at_the_fermi_level_per_eV_per_atom_of_its_element": {"Hf 5d": 0.43, "Zr 4d": 0.55, "P 3p": 0.049}}, "ground_state": {"method": "r²SCAN", "program": "our DFT code", "energy_above_hull_meV_per_atom": 0, "magnetic_order": "none"}, "notes_on_the_results": {"notes": ["Part of Hf 5d lies far down, among the s bands, which pull its lower mark down to −9.4 eV, and can pull its centre too, which comes out at −3.73 eV, so neither is given as a value.", "Part of Zr 4d lies far down, among the s bands, which pull its lower mark down to −8.4 eV, so that isn't given as a value.", "Within 1.5 eV of the Fermi level the density of states, per eV and atom and averaged over about 0.1 eV, is highest (0.85) at +1.40 eV. Within 1.5 eV of the Fermi level it is lowest (0.21) at the lower end of that range."]}, "run_times": {"this_property": ["Our DFT code, r²SCAN single point with density of states (8 atoms, 363 k-points, 2,646-point k-mesh for the density of states): 55 s on 4 vCPUs (AMD EPYC)."]}}